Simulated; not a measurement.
{"material": "amorphous SiO₂/largely crystalline HfO₂ with an oxide layer of 75% Gd and 25% Lu", "family": "dipole layers between amorphous silica and largely crystalline hafnia", "design": {"dopant": "Gd", "codopant": "Lu", "share": 25}, "added_cations_1e14_per_cm2": {"Gd": 5.44, "Lu": 1.81}, "method": "Learned potentials made this structure. NEP89 quenched the two films, and PET-MAD relaxed them, and then, with every mass set to 25 u, melted the middle of the stack at 5000 K, held it at 3200 K for 4.5 ps, cooled it to 1400 K in 9 ps and then to 100 K, and relaxed it. r²SCAN in VASP at 420 eV (PAW, Γ point, dipole correction) then relaxed it for up to 12 steps, towards 0.12 eV/Å. Atoms tagged 0 stayed where the potentials put them, and those tagged 2 moved as one body. A threshold shift is the vacuum step of a blank, which is the same stack with a layer of HfO₂, less this stack's. The learned potential is poor for open 4f shells, so it melted Y in place of Gd, and only the DFT relaxation tells the two apart. There Gd is trivalent, with its 4f electrons held in the core, so their levels are left out of the gap. Our DFT code has no PAW file of Eu, Gd or Yb with 4f in the core, so VASP calculated these cells. The undoped ones are our DFT code's.", "check_against_measurements": "This method missed its check: for six elements, differences between mean shifts were 0.32 V off, where 0.25 was allowed and predicting no change gives 0.44. That supports a large change's direction, and not its size. The other quantities are unchecked. Measured with Gd alone, in other stacks: about −0.35 V from a cap of unknown dose, though +0.11 V without the gate's silicon overlayer (Caraveo-Frescas et al., Applied Physics Letters, 2012). No measured shift was compared for Lu.", "limits": "There is no silicon channel, gate metal or fixed charge, and the layer was put at the interface by hand. The potentials have no explicit long-range electrostatics. PET-MAD's energies favour large dipoles more than r²SCAN's do, so it probably exaggerates differences between layers. The slab's free faces can set its gap. The melt's height is fixed by an assumed volume for each oxide, which the added thickness mostly repeats.", "note": "This is one small glass. Its step scatters from glass to glass by 0.6 to 1.2 V, depending on the layer, so only the mean of many is a prediction. A state's shares are of its weight inside VASP's PAW spheres, and another division would give other shares.", "zero_of_the_shifts": "The blank only adds HfO₂ to HfO₂, which should shift nothing, yet its vacuum step lies 0.26 ± 0.05 V from that of the stack with no layer, for an unknown cause. So the zero of these shifts is unsure by about that much, and those from the blank were mostly more negative than the measured ones.", "threshold_shift_of_all_cells_V": {"mean": -0.464, "standard_error": 0.085, "cells": 128, "mean_from_the_stack_with_no_layer": -0.2}, "r2SCAN": {"vacuum_step_hafnia_less_silica_eV": 0.336, "slab_gap_eV": 3.569, "highest_filled_state_shares": {"Si": 0.0, "O": 0.94, "Hf": 0.06, "Gd": 0.0, "Lu": 0.0}, "lowest_empty_state_shares": {"Si": 0.38, "O": 0.57, "Hf": 0.0, "Gd": 0.04, "Lu": 0.01}, "threshold_shift_V": -2.131, "largest_force_left_eV_per_angstrom": 0.268, "dopants": {"Gd": {"effective_coordination_number": 4.78, "oxygen_bond_angstrom": 2.274, "share_of_its_oxygens_on_Si": 0.63, "share_of_its_oxygens_on_Hf": 0.52}, "Lu": {"effective_coordination_number": 5.18, "oxygen_bond_angstrom": 2.158, "share_of_its_oxygens_on_Si": 0.73, "share_of_its_oxygens_on_Hf": 0.27}}, "Si_O_Si_bridges": 36, "oxygens_on_one_Si": 23, "O_O_bonds": 0}, "structure_from_the_learned_potentials": {"cell_angstrom": [10.5, 10.5, 29.0], "elements": "Si O O Si O O Si O O O O O O O O O O O Si Si O Si O O O O Si Si O O Si O O Si Si O Si O Si Si O O O O Si Si O O O O O O O Si Si O O O Si Si Si O O Si O O O Si O O O Si O O O O Hf O O O O Hf O O O O Hf O O O O O O Hf O Hf O O Hf O O O O Hf Hf Hf Hf Hf O Hf Hf Hf Hf O Hf Hf Hf O Hf O O O O Hf O Hf O O O O O O O O O O Hf O O Hf O Hf O O O Gd Gd O Gd Gd O O Lu O Lu O O O O O Gd O Gd O", "tags": "00100110100011011001000010011011101100100111100001101101110010010111010111121121111211222212122221221222112121112122112211122111221212221122211211111111111111111111", "positions_angstrom": [[9.808, 4.388, 5.956], [6.827, 3.411, 7.75], [9.52, 7.058, 12.805], [0.954, 9.727, 6.403], [6.502, 7.398, 5.407], [7.634, 7.576, 15.282], [2.94, 4.446, 9.125], [2.878, 5.903, 8.312], [8.386, 7.854, 9.723], [0.759, 0.532, 5.418], [5.803, 4.938, 5.959], [9.678, 7.114, 7.411], [5.075, 6.748, 15.175], [3.18, 10.065, 11.458], [9.866, 4.404, 7.57], [3.239, 8.518, 9.12], [10.384, 8.932, 11.001], [4.779, 7.23, 7.244], [6.358, 0.833, 6.391], [8.931, 9.301, 10.447], [8.28, 4.0, 5.562], [10.03, 7.358, 5.848], [0.396, 3.266, 5.463], [7.738, 0.859, 7.29], [4.79, 6.686, 9.927], [0.888, 8.255, 5.722], [6.811, 3.658, 6.153], [0.297, 7.903, 12.196], [3.226, 4.741, 13.503], [4.859, 0.7, 7.107], [10.428, 3.4, 8.654], [0.944, 6.465, 11.584], [7.828, 2.522, 11.775], [3.263, 0.778, 7.542], [5.846, 3.306, 9.063], [6.778, 4.266, 10.069], [3.914, 7.117, 8.587], [10.159, 9.804, 7.425], [0.331, 9.402, 16.618], [6.037, 6.415, 6.602], [4.265, 3.652, 8.568], [10.411, 5.759, 15.66], [5.843, 1.865, 9.707], [2.951, 4.566, 10.695], [6.568, 6.52, 14.547], [0.844, 1.93, 6.268], [7.196, 6.24, 7.761], [6.655, 10.052, 5.41], [10.175, 5.834, 5.281], [1.877, 3.921, 16.042], [1.488, 3.592, 8.825], [2.39, 1.992, 6.831], [4.519, 8.117, 12.469], [3.814, 9.83, 9.962], [7.415, 8.677, 5.804], [6.574, 6.484, 12.951], [0.095, 4.417, 13.152], [3.268, 0.656, 9.142], [9.21, 0.554, 7.937], [8.287, 7.394, 8.179], [1.293, 5.44, 16.431], [6.299, 2.237, 5.546], [8.869, 8.301, 5.16], [4.148, 9.668, 12.73], [10.222, 1.77, 7.468], [9.344, 3.031, 9.724], [5.4, 9.643, 10.234], [8.155, 3.702, 10.784], [7.6, 8.695, 7.447], [8.991, 0.145, 9.49], [2.43, 9.941, 7.071], [10.072, 5.585, 12.261], [3.541, 2.725, 18.968], [6.209, 4.828, 20.097], [5.323, 0.316, 12.981], [6.218, 9.074, 23.829], [6.592, 3.134, 16.579], [2.73, 0.182, 20.111], [2.72, 9.076, 23.831], [9.574, 10.46, 20.202], [7.877, 9.926, 18.26], [1.401, 10.405, 14.188], [8.961, 5.069, 11.194], [4.465, 6.671, 21.826], [4.041, 0.941, 17.108], [1.81, 9.035, 16.092], [4.463, 2.673, 23.402], [9.716, 6.635, 23.787], [0.966, 9.395, 22.017], [2.716, 3.822, 23.84], [5.109, 4.317, 17.338], [6.214, 1.38, 23.773], [7.171, 5.154, 15.283], [2.717, 0.01, 22.297], [0.959, 1.425, 21.817], [6.218, 0.011, 22.3], [4.462, 1.42, 21.817], [2.386, 1.478, 15.176], [9.718, 0.015, 22.303], [9.718, 9.078, 23.835], [6.404, 2.034, 18.329], [4.468, 9.393, 22.011], [7.967, 1.424, 21.821], [4.468, 7.927, 23.407], [0.982, 9.693, 19.731], [7.896, 1.127, 19.584], [0.964, 2.673, 23.407], [4.408, 4.597, 19.189], [6.211, 3.822, 23.83], [1.018, 6.389, 19.722], [8.194, 8.345, 19.476], [8.132, 4.652, 19.374], [7.969, 7.927, 23.408], [2.251, 8.064, 19.675], [6.215, 5.262, 22.306], [2.715, 5.262, 22.313], [4.452, 7.932, 19.871], [8.178, 4.313, 17.366], [0.967, 7.929, 23.412], [9.715, 1.382, 23.778], [5.594, 9.539, 15.801], [2.727, 5.31, 20.197], [10.182, 10.337, 15.412], [9.717, 5.265, 22.314], [7.97, 6.673, 21.825], [4.852, 0.828, 15.209], [4.375, 6.582, 18.473], [6.16, 0.32, 20.246], [7.967, 4.147, 22.02], [7.971, 9.396, 22.015], [6.388, 8.042, 20.141], [2.717, 6.634, 23.784], [8.115, 6.656, 18.383], [2.712, 1.38, 23.768], [0.966, 4.148, 22.025], [6.22, 6.631, 23.778], [8.665, 6.2, 16.452], [9.781, 5.364, 20.229], [4.462, 4.144, 22.015], [7.965, 2.676, 23.407], [9.714, 3.824, 23.839], [4.541, 0.872, 19.129], [5.024, 2.896, 15.208], [0.963, 6.676, 21.829], [0.724, 10.47, 17.876], [1.694, 3.146, 13.732], [3.258, 6.19, 11.987], [4.457, 9.366, 18.513], [6.303, 7.686, 11.198], [2.177, 1.992, 17.236], [6.916, 1.301, 15.673], [3.445, 9.87, 14.183], [4.063, 4.878, 15.446], [10.229, 8.027, 19.705], [6.597, 0.865, 11.339], [2.59, 6.353, 16.134], [0.9, 5.449, 17.992], [1.017, 1.273, 12.93], [7.796, 9.527, 11.534], [1.291, 8.589, 13.194], [3.904, 8.22, 16.524], [9.69, 8.295, 16.901], [7.758, 9.754, 16.054], [8.799, 2.826, 19.499]]}, "structure_after_r2SCAN": {"cell_angstrom": [10.5, 10.5, 29.0], "elements": "Si O O Si O O Si O O O O O O O O O O O Si Si O Si O O O O Si Si O O Si O O Si Si O Si O Si Si O O O O Si Si O O O O O O O Si Si O O O Si Si Si O O Si O O O Si O O O Si O O O O Hf O O O O Hf O O O O Hf O O O O O O Hf O Hf O O Hf O O O O Hf Hf Hf Hf Hf O Hf Hf Hf Hf O Hf Hf Hf O Hf O O O O Hf O Hf O O O O O O O O O O Hf O O Hf O Hf O O O Gd Gd O Gd Gd O O Lu O Lu O O O O O Gd O Gd O", "tags": "00100110100011011001000010011011101100100111100001101101110010010111010111121121111211222212122221221222112121112122112211122111221212221122211211111111111111111111", "positions_angstrom": [[9.808, 4.388, 5.956], [6.827, 3.411, 7.75], [9.409, 7.09, 12.801], [0.954, 9.727, 6.403], [6.502, 7.398, 5.407], [7.438, 7.458, 15.317], [2.952, 4.465, 9.143], [2.878, 5.903, 8.312], [8.402, 7.87, 9.711], [0.759, 0.532, 5.418], [5.803, 4.938, 5.959], [9.678, 7.114, 7.411], [4.877, 6.589, 15.172], [3.131, 10.051, 11.444], [9.866, 4.404, 7.57], [3.224, 8.515, 9.106], [10.366, 8.922, 11.026], [4.779, 7.23, 7.244], [6.358, 0.833, 6.391], [8.924, 9.309, 10.452], [8.28, 4.0, 5.562], [10.03, 7.358, 5.848], [0.396, 3.266, 5.463], [7.738, 0.859, 7.29], [4.821, 6.692, 9.887], [0.888, 8.255, 5.722], [6.811, 3.658, 6.153], [0.244, 7.87, 12.209], [3.017, 4.616, 13.578], [4.859, 0.7, 7.107], [10.427, 3.445, 8.694], [0.82, 6.397, 11.611], [7.782, 2.497, 11.759], [3.263, 0.778, 7.542], [5.83, 3.287, 9.056], [6.717, 4.255, 10.065], [3.914, 7.117, 8.587], [10.159, 9.804, 7.425], [0.203, 9.265, 16.612], [6.037, 6.415, 6.602], [4.265, 3.652, 8.568], [10.243, 5.645, 15.643], [5.847, 1.836, 9.675], [2.956, 4.624, 10.707], [6.39, 6.377, 14.59], [0.844, 1.93, 6.268], [7.196, 6.24, 7.761], [6.655, 10.052, 5.41], [10.175, 5.834, 5.281], [1.703, 3.838, 16.138], [1.491, 3.607, 8.845], [2.39, 1.992, 6.831], [4.485, 8.136, 12.493], [3.786, 9.821, 9.963], [7.415, 8.677, 5.804], [6.399, 6.342, 12.988], [-0.15, 4.377, 13.162], [3.256, 0.654, 9.139], [9.21, 0.554, 7.937], [8.287, 7.394, 8.179], [1.108, 5.364, 16.467], [6.299, 2.237, 5.546], [8.869, 8.301, 5.16], [4.09, 9.685, 12.735], [10.222, 1.77, 7.468], [9.327, 3.078, 9.746], [5.372, 9.652, 10.245], [8.09, 3.704, 10.792], [7.6, 8.695, 7.447], [8.999, 0.141, 9.485], [2.43, 9.941, 7.071], [9.918, 5.585, 12.28], [3.49, 2.73, 19.021], [6.145, 4.802, 20.084], [5.3, 0.288, 12.969], [6.156, 9.084, 23.79], [6.465, 3.122, 16.592], [2.618, 0.183, 20.068], [2.658, 9.087, 23.792], [9.528, 10.478, 20.184], [7.799, 9.843, 18.306], [1.29, 10.323, 14.241], [8.821, 5.119, 11.178], [4.403, 6.682, 21.788], [3.918, 0.931, 17.142], [1.69, 8.925, 16.078], [4.401, 2.684, 23.364], [9.654, 6.646, 23.749], [0.905, 9.406, 21.979], [2.655, 3.832, 23.801], [4.982, 4.284, 17.348], [6.152, 1.391, 23.735], [7.014, 5.03, 15.324], [2.655, 0.021, 22.258], [0.897, 1.436, 21.779], [6.157, 0.022, 22.262], [4.401, 1.431, 21.778], [2.085, 1.387, 15.298], [9.656, 0.026, 22.265], [9.656, 9.089, 23.796], [6.306, 2.026, 18.354], [4.406, 9.404, 21.973], [7.905, 1.435, 21.782], [4.406, 7.938, 23.368], [0.898, 9.643, 19.72], [7.845, 1.088, 19.574], [0.902, 2.684, 23.369], [4.34, 4.589, 19.21], [6.15, 3.832, 23.791], [0.927, 6.384, 19.71], [8.103, 8.266, 19.538], [8.07, 4.598, 19.391], [7.908, 7.938, 23.369], [2.153, 8.037, 19.528], [6.153, 5.272, 22.268], [2.653, 5.273, 22.274], [4.379, 7.934, 19.898], [8.067, 4.273, 17.386], [0.905, 7.94, 23.374], [9.653, 1.393, 23.739], [5.433, 9.467, 15.844], [2.651, 5.332, 20.161], [10.037, 10.18, 15.395], [9.655, 5.276, 22.275], [7.908, 6.684, 21.786], [4.738, 0.776, 15.289], [4.33, 6.588, 18.488], [6.106, 0.309, 20.235], [7.906, 4.158, 21.982], [7.909, 9.407, 21.976], [6.291, 8.014, 20.184], [2.655, 6.645, 23.745], [8.0, 6.601, 18.425], [2.651, 1.39, 23.73], [0.904, 4.159, 21.987], [6.158, 6.642, 23.739], [8.535, 6.139, 16.497], [9.704, 5.339, 20.22], [4.4, 4.155, 21.976], [7.903, 2.686, 23.368], [9.652, 3.835, 23.801], [4.492, 0.883, 19.157], [4.869, 2.832, 15.229], [0.901, 6.687, 21.791], [0.576, 10.345, 17.858], [1.42, 3.059, 13.824], [3.165, 6.158, 12.163], [4.401, 9.38, 18.582], [6.288, 7.621, 11.237], [1.987, 1.908, 17.398], [6.763, 1.251, 15.737], [3.349, 9.953, 14.156], [3.858, 4.743, 15.513], [10.126, 8.0, 19.769], [6.545, 0.843, 11.333], [2.427, 6.248, 16.188], [0.656, 5.444, 18.006], [0.865, 1.149, 12.954], [7.771, 9.545, 11.521], [1.29, 8.49, 13.199], [3.779, 8.108, 16.644], [9.578, 8.14, 16.902], [7.62, 9.682, 16.104], [8.758, 2.776, 19.43]]}, "run_times": ["melt and quench of 2 cells with the learned potential PET-MAD, 64 runs (164 atoms): 1,991 to 5,593 s each on 4 vCPUs (AMD EPYC, Intel Xeon).", "r²SCAN relaxation in VASP, 128 runs (164 atoms): 2,190 to 6,919 s each on 16 vCPUs (AMD EPYC, Intel Xeon).", "a step, with no result as it stopped with an error, 8 runs: 3,705 to 4,633 s each on 16 vCPUs (AMD EPYC, Intel Xeon)."]}